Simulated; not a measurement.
{"formula": "CdGaAsS", "space_group": "R3m", "property": "point defect", "of": {"defect": "V on Ga's site"}, "method": {"name": "r²SCAN supercell at one k-point, searched from several starting structures in PBEsol, corrected for its size, and set against HSE06's band edges", "program": "VASP 6.6.1, with our DFT code for the band edges and the permittivity, and pydefect 0.10.1 for the correction", "known_error": "Twenty-nine levels of Ti to Cu, nearly all in tetrahedral semiconductors, were 0.2 eV from measured ones on average, but both in gaps of over 3.5 eV were 0.8 too high; formation energies were 0.5 eV off for Schottky and Frenkel pairs, nearly all in halides, and a like calculation of neutral oxygen vacancies was 0.8 eV off."}, "notes": ["Charges from +2 to −2 were calculated, in a supercell of 48 atoms whose images lie 10.8 Å apart. There, at one mean-value k-point, away from Γ, VASP relaxed 26 defect structures with PBEsol, and then, with r²SCAN, the best at each charge that the defect held. A relaxation stops, often at its first step in the second functional, once it is predicted to gain under 4 meV more in the first or 8 meV in the second, and that gain is counted. One that runs out of steps may have up to 50 meV left. The size correction (after Kumagai and Oba) uses a static permittivity of 11.3 to 11.7 by axis."], "caution": "Some of these results are doubtful; see the notes after them.", "values": {"host_band_gap_eV": 1.39, "stable_charges": [1, 0], "further_charges_may_be_stable": true, "transition_levels": [{"charges": "+1/0", "above_valence_band_eV": 0.1, "below_conduction_band_eV": 1.29}], "formation_energy_with_fermi_level_at_valence_band_top_eV": {"+2": 1.23, "+1": 1.04, "0": 1.13, "-1": 2.78}, "formation_energy_with_fermi_level_in_mid_gap_eV": 1.13, "growth_for_these_energies": {"favours_the_defect": "most", "chemical_potentials_from_elements_at_0_K_eV": {"V": -1.25, "Ga": -0.8}, "in_equilibrium_with": ["the phases into which the crystal would decompose, in its place", "solid GaAs from the Materials Project", "solid CdS from the Materials Project", "solid Cd₃As₂ from the Materials Project", "solid CdAs₂ from the Materials Project", "solid VS from the Materials Project"]}, "unpaired_electrons": {"+1": 1, "0": 2}}, "structure": {"cell": {"a": 4.05, "c": 20.212}, "sites": [["Cd", "3a", 0, 0, 0], ["Ga", "3a", 0, 0, 0.4996], ["As", "3a", 0, 0, 0.8709], ["S", "3a", 0, 0, 0.3844]], "relaxed_in": "r²SCAN", "starting_structure": "a calculated one, made by putting other elements into a structure from the Materials Project or the Crystallography Open Database and relaxing it with the learned potential PET-OMat"}, "ground_state": {"method": "r²SCAN", "program": "our DFT code", "energy_above_hull_meV_per_atom": 12, "magnetic_order": "none"}, "notes_on_the_results": {"notes": ["Aligned by the mean electrostatic potential, HSE06's valence-band top lies 0.21 eV below r²SCAN's, and its conduction-band bottom 0.20 eV above r²SCAN's, whose gap is 0.98 eV with the supercell's settings. Unless it is said below, a deep level stays put while those edges move, so its depth changes by that edge's shift.", "No negative state was found to be stable in the gap (though the crossing (0/−1) lies only 0.26 eV inside the conduction band).", "At a charge of +1, with one unpaired electron and 81% of the atoms' spin on one V, it has 1 S at 2.23 Å and 3 As at 2.45 Å, where Ga had 1 S at 2.33 Å and 3 As at 2.46 Å. At a charge of 0, with two unpaired electrons and 89% of the atoms' spin on one V, it has 1 S at 2.28 Å and 3 As at 2.49 Å, where Ga had 1 S at 2.33 Å and 3 As at 2.46 Å.", "These energies put the crystal 12 meV per atom above its competing phases of other formulas, which is within the functional's error, so it is taken as level with them, which narrows the chemical potentials' range or fixes them.", "Where V has a partly filled d or f shell, its levels are less sure, since r²SCAN misplaces such a shell. At a charge of −2 a state with two unpaired electrons lay lowest in PBEsol, but had some of its charge in a band. So the one that was kept, with four unpaired electrons, may be an excited state, and that charge more stable than it seems.", "With the Fermi level at the valence-band top, the formation energy is 5.37 eV at a charge of −2. By these runs that charge is never stable, and in a larger cell the defect may not keep it.", "At a charge of +2, where it isn't stable, the last carriers may be the band's own, which only so small a cell holds near the defect. The level (+1/0) lies inside r²SCAN's own valence band, and would leave the gap if it moved with that edge to HSE06's. The level (+1/0) lies so near the valence-band top that the charge +1 may not be stable. Only the nearest neighbours are listed, so longer bonds may be left out.", "The remaining notes are on the crystal's structure and ground state.", "At its size, the gap in r²SCAN is typically 20 to 40% too narrow, by our tests, and can be under half the real one."]}, "run_times": {"this_property": ["Our DFT code, r²SCAN single point (4 atoms, 108 k-points): 4 s on 4 vCPUs (AMD EPYC 9R45).", "Our DFT code, HSE06 single point with band energies (4 atoms, 196 k-points, bands at 2 k-points): 58 s on 16 vCPUs (Intel Xeon).", "Our DFT code, r²SCAN single point with band energies (4 atoms, 196 k-points, bands at 4 k-points): 4 s on 4 vCPUs (AMD EPYC).", "Our DFT code, r²SCAN DFPT Γ-point phonons, permittivity and Born charges with their ground state (4 atoms, 256 k-points, further k-points of its own for the field's response): 25 s on 16 vCPUs (AMD EPYC).", "pydefect, finite-size charge corrections, 24 runs: 1 to 3 s each on 4 vCPUs (AMD EPYC), summing to 46 s.", "Its runs, timed or not, include those on the perfect crystal, and any on an element, but not those behind its hull of competing phases."]}}